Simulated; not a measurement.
{"formula": "YAl2", "space_group": "Fd-3m", "property": "relaxed structure and ground state", "method": {"name": "revPBE+D3", "program": "dft", "in_general": "The crystal is relaxed with density functional theory in a plane-wave PAW code, using revPBE+D3, with spin. That is revPBE, a GGA functional, with the D3(BJ) correction for dispersion forces. DFT starts from a learned potential's guess (PET-MAD or PET-OMat) where that lies near the starting structure, and from the starting structure too where the guess goes far. A few collinear magnetic orders are tried wherever a moment survives, and the relaxation keeps the starting symmetry unless such an order lowers it. All this is at 0 K, for perfectly ordered crystals, without zero-point energy, spin–orbit coupling or a Hubbard U."}, "structure": {"origin_choice": 2, "cell": {"a": 7.745}, "sites": [["Y", "8a", 0.125, 0.125, 0.125], ["Al", "16d", 0.5, 0.5, 0.5]], "relaxed_in": "revPBE+D3", "starting_structure": "a calculated one from the Materials Project", "before_relaxation": {"space_group": "Fd-3m", "origin_choice": 2, "cell": {"a": 7.849}, "sites": [["Y", "8a", 0.125, 0.125, 0.125], ["Al", "16d", 0.5, 0.5, 0.5]]}}, "values": {"volume_Å3_per_atom": 19.36, "density_g_per_cm3": 4.09, "formation_energy_eV_per_atom": -0.556, "band_gap_eV": 0.0, "magnetic_order": "none"}, "notes_on_the_results": {"notes": ["Relaxed YAl₂: space group Fd-3m, 6 atoms in the primitive cell, 19.36 Å³ per atom, 4.09 g/cm³", "Neighbours: Y has 12 Al at 3.21 Å and 4 Y at 3.35 Å. Al has 6 Al at 2.74 Å and 6 Y at 3.21 Å [icosahedron].", "Formation energy: −0.556 eV per atom, from hcp Y (space group P6_3/mmc) and fcc Al (space group Fm-3m).", "Magnetism: no moments. No lower state came from starting with parallel or opposed spins.", "Band gap (revPBE+D3): none, so it is a metal. The density of states at the Fermi level, averaged over about 0.1 eV, is 0.70 per eV per atom."]}, "run_times": {"this_calculation": ["revPBE+D3 single point, 12 runs: from 5 s (6 atoms, 4×4×4 k-mesh, spin-polarised) to 18 s (12 atoms, 256 k-points, spin-polarised, light settings) on 4 vCPUs (Intel Xeon), summing to 1.9 min.", "revPBE+D3 relaxation (6 atoms, 7×7×7 k-mesh, 4 steps): 7 s on 4 vCPUs (Intel Xeon).", "revPBE+D3 single point with band energies (6 atoms, 7×7×7 k-mesh, bands at 72 k-points): 13 s on 4 vCPUs (Intel Xeon).", "s-dftd3, D3 dispersion energies at several volumes (6 atoms): 1 s on 4 vCPUs (AMD EPYC).", "Together these used 9.0 vCPU-minutes."]}}